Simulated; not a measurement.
{"material": "amorphous SiO₂/largely crystalline HfO₂ with an oxide layer of 75% Ca and 25% P", "family": "dipole layers between amorphous silica and largely crystalline hafnia", "design": {"dopant": "P", "codopant": "Ca", "share": 75}, "added_cations_1e14_per_cm2": {"Ca": 5.44, "P": 1.81}, "method": "Learned potentials made this structure. NEP89 quenched the two films, and PET-MAD relaxed them, and then, with every mass set to 25 u, melted the middle of the stack at 5000 K, held it at 3200 K for 4.5 ps, cooled it to 1400 K in 9 ps and then to 100 K, and relaxed it. r²SCAN at 500 eV (PAW, Γ point, dipole correction) then relaxed it for up to 12 steps, towards 0.12 eV/Å. Atoms tagged 0 stayed where the potentials put them, and those tagged 2 moved as one body. The undoped stacks' and crystalline oxides' values were calculated beforehand in the DFT code, with the same PAW files. A threshold shift is the vacuum step of a blank, which is the same stack with a layer of HfO₂, less this stack's. In trials with P alone, no chain of bonds joined the silica to the hafnia in 3 of 16 cells. The shift of such a cell is that of two separate faces with the oxide between them, and not of a bonded gate stack.", "check_against_measurements": "This method missed its check: for six elements, differences between mean shifts were 0.32 V off, where 0.25 was allowed and predicting no change gives 0.44. That supports a large change's direction, and not its size. The other quantities are unchecked. No measured shift was compared for Ca. No measured shift was compared for P.", "limits": "There is no silicon channel, gate metal or fixed charge, and the layer was put at the interface by hand. The potentials have no explicit long-range electrostatics. PET-MAD's energies favour large dipoles more than r²SCAN's do, so it probably exaggerates differences between layers. The slab's free faces can set its gap. The melt's height is fixed by an assumed volume for each oxide, which the added thickness mostly repeats.", "note": "This is one small glass. Its step scatters from glass to glass by 0.6 to 1.2 V, depending on the layer, so only the mean of many is a prediction. A state's shares are as the DFT code divides it among the atoms, and another division would give other shares.", "zero_of_the_shifts": "The blank only adds HfO₂ to HfO₂, which should shift nothing, yet its vacuum step lies 0.26 ± 0.05 V from that of the stack with no layer, for an unknown cause. So the zero of these shifts is unsure by about that much, and those from the blank were mostly more negative than the measured ones.", "threshold_shift_of_all_cells_V": {"mean": -0.69, "standard_error": 0.088, "cells": 128, "mean_from_the_stack_with_no_layer": -0.425}, "r2SCAN": {"vacuum_step_hafnia_less_silica_eV": 0.449, "slab_gap_eV": 3.764, "highest_filled_state_shares": {"Si": 0.0, "O": 0.95, "Hf": 0.04, "Ca": 0.0, "P": 0.0}, "lowest_empty_state_shares": {"Si": 0.25, "O": 0.72, "Hf": 0.0, "Ca": 0.03, "P": 0.0}, "threshold_shift_V": -2.227, "largest_force_left_eV_per_angstrom": 0.034, "dopants": {"Ca": {"effective_coordination_number": 4.74, "oxygen_bond_angstrom": 2.329, "share_of_its_oxygens_on_Si": 0.43, "share_of_its_oxygens_on_Hf": 0.61}, "P": {"effective_coordination_number": 3.95, "oxygen_bond_angstrom": 1.541, "share_of_its_oxygens_on_Si": 0.12, "share_of_its_oxygens_on_Hf": 0.75}}, "Si_O_Si_bridges": 44, "oxygens_on_one_Si": 8, "O_O_bonds": 0}, "structure_from_the_learned_potentials": {"cell_angstrom": [10.5, 10.5, 29.0], "elements": "Si O O Si O O O O O O O O O O Si O O O O Si O Si O Si O O O Si O O Si O Si Si O O O O O Si O O Si Si Si Si Si O O O O O O Si Si O O O Si Si Si Si O O O O O O Si Si O O O O O Hf O O Hf Hf O O O Hf Hf O Hf O Hf O O Hf O O O O O O O O O O Hf Hf O Hf O Hf Hf Hf O O Hf O O O O O O O O Hf O O O O O O Hf O O Hf O Hf Hf O Hf O Hf Hf Hf O O O Ca O Ca O O P O O Ca O O Ca P Ca O Ca O O O", "tags": "0110000011001011011111110101001001100110111010111110011011000011000001101222211212122212221112222212212111211111211122111211212112221111222121221111111111111111111", "positions_angstrom": [[5.218, 5.362, 7.969], [1.459, 6.039, 11.386], [7.865, 3.877, 9.168], [4.324, 3.213, 6.08], [1.137, 1.319, 5.896], [6.629, 0.207, 6.098], [0.399, 10.289, 8.05], [4.559, 6.758, 7.41], [1.502, 5.563, 8.804], [1.868, 4.046, 12.992], [2.836, 3.386, 5.438], [2.194, 7.564, 6.626], [0.901, 8.038, 9.769], [7.838, 1.337, 8.215], [1.519, 3.938, 9.0], [9.667, 5.92, 9.98], [4.456, 1.588, 6.208], [9.396, 9.535, 10.006], [4.15, 8.542, 15.249], [0.376, 0.941, 13.146], [5.332, 5.329, 9.585], [4.245, 9.987, 9.383], [3.04, 0.436, 9.951], [5.486, 2.188, 11.496], [0.028, 6.51, 5.477], [9.674, 0.196, 12.327], [10.154, 7.907, 7.631], [0.732, 6.445, 9.996], [5.563, 3.87, 5.204], [4.366, 4.037, 7.502], [2.859, 0.683, 11.556], [4.326, 9.26, 6.257], [7.028, 4.199, 5.906], [9.249, 4.661, 9.009], [9.872, 8.057, 12.35], [3.38, 8.829, 8.622], [7.637, 2.713, 6.114], [5.202, 9.559, 10.632], [3.918, 1.894, 11.895], [1.472, 2.885, 6.174], [3.916, 5.354, 11.788], [7.55, 9.173, 11.805], [6.101, 9.844, 11.967], [0.607, 7.782, 6.307], [2.453, 4.742, 11.664], [0.201, 0.11, 6.428], [9.144, 9.297, 11.683], [5.857, 3.702, 11.854], [7.192, 4.979, 15.186], [5.483, 9.146, 13.31], [1.069, 10.471, 14.184], [1.792, 2.91, 7.766], [9.182, 0.542, 6.117], [5.488, 5.216, 11.259], [7.481, 2.288, 9.527], [9.522, 5.233, 7.527], [5.896, 2.11, 9.905], [1.354, 1.31, 11.807], [10.381, 8.952, 8.863], [7.81, 1.194, 6.614], [5.103, 0.162, 6.65], [3.623, 8.076, 7.196], [10.442, 3.537, 9.326], [8.425, 1.867, 10.697], [5.194, 0.178, 8.258], [0.514, 9.245, 5.593], [6.644, 5.122, 7.201], [0.252, 3.848, 5.701], [9.777, 5.136, 5.94], [0.578, 3.867, 14.008], [2.351, 3.707, 10.363], [8.309, 4.967, 5.218], [1.503, 7.014, 18.696], [5.417, 8.521, 21.972], [5.418, 5.802, 21.787], [1.92, 7.056, 23.369], [1.919, 5.803, 21.787], [3.639, 1.742, 19.915], [7.373, 6.48, 16.706], [5.415, 1.801, 23.36], [7.305, 1.551, 19.279], [3.665, 0.508, 23.725], [3.724, 9.509, 20.167], [7.166, 9.638, 22.258], [0.167, 4.394, 22.275], [1.914, 3.276, 21.978], [3.276, 7.222, 16.932], [7.164, 2.948, 23.795], [8.914, 1.801, 23.363], [8.917, 3.279, 21.982], [7.248, 2.544, 16.114], [3.656, 0.498, 18.177], [5.04, 3.617, 15.458], [7.166, 8.202, 23.791], [1.91, 0.552, 21.774], [8.921, 5.807, 21.793], [8.914, 0.554, 21.774], [1.919, 8.523, 21.971], [8.98, 7.083, 15.486], [0.165, 2.947, 23.796], [5.415, 0.55, 21.773], [5.921, 10.317, 15.462], [3.667, 4.391, 22.267], [1.505, 2.087, 19.901], [6.788, 6.985, 18.796], [5.62, 8.548, 19.554], [3.668, 8.204, 23.79], [1.878, 8.859, 19.478], [5.244, 5.523, 18.868], [2.06, 5.213, 19.455], [5.195, 2.033, 17.983], [8.421, 10.39, 17.636], [5.418, 7.054, 23.37], [2.902, 9.022, 17.693], [4.167, 7.11, 19.422], [10.043, 1.82, 19.572], [7.164, 0.506, 23.73], [3.67, 5.759, 23.742], [5.228, 6.701, 16.916], [9.146, 5.426, 17.418], [3.115, 1.21, 16.476], [3.668, 9.639, 22.254], [7.267, 9.508, 20.213], [6.63, 4.153, 19.989], [7.168, 5.76, 23.748], [0.366, 4.361, 20.214], [8.918, 8.525, 21.98], [0.031, 9.44, 20.13], [8.915, 0.169, 19.538], [5.417, 3.275, 21.976], [0.175, 5.76, 23.75], [1.914, 1.801, 23.362], [5.487, 9.904, 18.102], [5.586, 2.36, 19.954], [6.76, 0.837, 17.215], [3.338, 5.312, 17.748], [0.169, 9.641, 22.256], [0.162, 0.506, 23.731], [8.92, 7.058, 23.376], [10.436, 5.859, 15.933], [7.167, 4.393, 22.272], [1.852, 3.382, 18.491], [3.665, 2.948, 23.791], [0.172, 8.204, 23.789], [1.376, 8.277, 13.472], [3.845, 4.457, 20.156], [8.862, 3.855, 19.148], [1.654, 6.967, 15.658], [2.984, 9.891, 12.459], [6.428, 3.853, 15.959], [6.207, 0.934, 12.263], [10.05, 5.13, 13.951], [10.323, 1.314, 10.074], [6.511, 6.226, 11.868], [1.049, 4.021, 15.548], [3.029, 3.412, 16.533], [5.605, 8.923, 14.871], [3.353, 0.228, 14.62], [10.434, 2.404, 13.678], [8.142, 6.476, 13.342], [6.486, 4.534, 17.399], [6.678, 7.896, 15.123], [1.726, 0.368, 18.876]]}, "structure_after_r2SCAN": {"cell_angstrom": [10.5, 10.5, 29.0], "elements": "Si O O Si O O O O O O O O O O Si O O O O Si O Si O Si O O O Si O O Si O Si Si O O O O O Si O O Si Si Si Si Si O O O O O O Si Si O O O Si Si Si Si O O O O O O Si Si O O O O O Hf O O Hf Hf O O O Hf Hf O Hf O Hf O O Hf O O O O O O O O O O Hf Hf O Hf O Hf Hf Hf O O Hf O O O O O O O O Hf O O O O O O Hf O O Hf O Hf Hf O Hf O Hf Hf Hf O O O Ca O Ca O O P O O Ca O O Ca P Ca O Ca O O O", "tags": "0110000011001011011111110101001001100110111010111110011011000011000001101222211212122212221112222212212111211111211122111211212112221111222121221111111111111111111", "positions_angstrom": [[5.218, 5.362, 7.969], [1.496, 6.062, 11.354], [7.874, 3.896, 9.152], [4.324, 3.213, 6.08], [1.137, 1.319, 5.896], [6.629, 0.207, 6.098], [0.399, 10.289, 8.05], [4.559, 6.758, 7.41], [1.494, 5.58, 8.773], [1.894, 4.051, 12.952], [2.836, 3.386, 5.438], [2.194, 7.564, 6.626], [0.916, 8.054, 9.753], [7.838, 1.337, 8.215], [1.534, 3.958, 8.992], [9.68, 5.939, 9.975], [4.456, 1.588, 6.208], [9.384, 9.549, 9.966], [4.189, 8.551, 15.072], [0.373, 0.993, 13.09], [5.325, 5.328, 9.568], [4.219, 10.009, 9.36], [3.032, 0.502, 9.87], [5.482, 2.224, 11.455], [0.028, 6.51, 5.477], [9.684, 0.233, 12.255], [10.154, 7.907, 7.631], [0.747, 6.461, 9.983], [5.563, 3.87, 5.204], [4.366, 4.037, 7.502], [2.834, 0.733, 11.478], [4.326, 9.26, 6.257], [7.028, 4.199, 5.906], [9.263, 4.673, 9.016], [9.881, 8.079, 12.271], [3.38, 8.829, 8.622], [7.637, 2.713, 6.114], [5.201, 9.573, 10.564], [3.916, 1.915, 11.846], [1.472, 2.885, 6.174], [3.946, 5.384, 11.783], [7.559, 9.213, 11.73], [6.111, 9.876, 11.871], [0.607, 7.782, 6.307], [2.487, 4.768, 11.647], [0.201, 0.11, 6.428], [9.149, 9.328, 11.644], [5.875, 3.73, 11.813], [7.262, 5.074, 14.968], [5.441, 9.134, 13.139], [1.078, 10.518, 14.105], [1.792, 2.91, 7.766], [9.182, 0.542, 6.117], [5.505, 5.245, 11.24], [7.473, 2.315, 9.512], [9.522, 5.233, 7.527], [5.884, 2.156, 9.858], [1.341, 1.372, 11.736], [10.381, 8.952, 8.863], [7.81, 1.194, 6.614], [5.103, 0.162, 6.65], [3.623, 8.076, 7.196], [10.456, 3.552, 9.324], [8.407, 1.902, 10.688], [5.194, 0.178, 8.258], [0.514, 9.245, 5.593], [6.644, 5.122, 7.201], [0.252, 3.848, 5.701], [9.777, 5.136, 5.94], [0.559, 3.924, 13.928], [2.394, 3.746, 10.332], [8.309, 4.967, 5.218], [1.487, 7.08, 18.332], [5.4, 8.634, 21.652], [5.402, 5.915, 21.468], [1.904, 7.169, 23.049], [1.903, 5.916, 21.468], [3.63, 1.834, 19.645], [7.422, 6.566, 16.526], [5.398, 1.914, 23.041], [7.302, 1.639, 18.977], [3.648, 0.621, 23.406], [3.703, 9.598, 19.848], [7.149, 9.752, 21.938], [0.151, 4.506, 21.955], [1.898, 3.389, 21.659], [3.336, 7.305, 16.714], [7.147, 3.061, 23.475], [8.897, 1.914, 23.043], [8.9, 3.392, 21.662], [7.27, 2.627, 15.843], [3.646, 0.594, 17.914], [5.1, 3.725, 15.133], [7.149, 8.316, 23.471], [1.894, 0.665, 21.454], [8.904, 5.92, 21.474], [8.897, 0.667, 21.454], [1.902, 8.636, 21.651], [9.055, 7.189, 15.337], [0.148, 3.06, 23.477], [5.398, 0.663, 21.453], [5.934, 10.356, 15.231], [3.65, 4.504, 21.948], [1.487, 2.173, 19.617], [6.786, 7.066, 18.587], [5.598, 8.642, 19.284], [3.652, 8.317, 23.47], [1.854, 8.944, 19.147], [5.257, 5.6, 18.615], [2.058, 5.282, 19.13], [5.182, 2.135, 17.706], [8.432, 10.475, 17.32], [5.401, 7.168, 23.05], [2.882, 9.139, 17.382], [4.114, 7.213, 19.047], [10.038, 1.897, 19.254], [7.147, 0.619, 23.41], [3.654, 5.872, 23.422], [5.29, 6.782, 16.678], [9.14, 5.51, 17.247], [3.133, 1.306, 16.201], [3.651, 9.752, 21.934], [7.247, 9.615, 19.894], [6.626, 4.235, 19.71], [7.151, 5.872, 23.428], [0.365, 4.441, 19.894], [8.901, 8.638, 21.66], [0.012, 9.517, 19.802], [8.914, 0.251, 19.228], [5.401, 3.388, 21.656], [0.158, 5.873, 23.431], [1.897, 1.914, 23.042], [5.476, 10.006, 17.837], [5.571, 2.429, 19.682], [6.771, 0.934, 16.959], [3.376, 5.371, 17.45], [0.152, 9.754, 21.936], [0.146, 0.619, 23.411], [8.903, 7.171, 23.056], [10.49, 5.963, 15.824], [7.15, 4.506, 21.953], [1.899, 3.445, 18.204], [3.648, 3.062, 23.471], [0.155, 8.317, 23.47], [1.369, 8.302, 13.433], [3.84, 4.553, 19.856], [8.848, 3.898, 18.915], [1.708, 7.042, 15.416], [2.935, 9.9, 12.316], [6.465, 3.945, 15.698], [6.209, 0.96, 12.189], [10.081, 5.211, 13.816], [10.288, 1.326, 10.046], [6.546, 6.274, 11.771], [1.018, 4.093, 15.463], [3.106, 3.494, 16.25], [5.634, 8.944, 14.689], [3.385, 0.21, 14.458], [10.412, 2.461, 13.59], [8.186, 6.528, 13.239], [6.483, 4.595, 17.147], [6.743, 7.954, 14.909], [1.718, 0.458, 18.591]]}, "run_times": ["melt and quench of 2 cells with the learned potential PET-MAD, 64 runs (163 atoms): 2,156 to 5,299 s each on 4 vCPUs (AMD EPYC, Intel Xeon).", "r²SCAN relaxation, 128 runs (163 atoms): 114 to 1,486 s each on 16 vCPUs (AMD EPYC, Intel Xeon).", "HSE06 single point, 4 runs (163 atoms): 415 to 686 s each on 16 vCPUs (AMD EPYC, Intel Xeon)."]}